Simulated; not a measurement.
{"material": "Pd₅In₃ on diamond(111)", "family": "contacts to diamond", "design": {"semiconductor": "diamond", "face": "(111)", "contact": "Pd5In3", "termination": null}, "name": "Pd₅In₃ on diamond(111)", "semiconductor": "diamond", "semiconductor_face": "(111)", "contact": "Pd5In3", "contact_structure": "relaxed from COD 1539292", "contact_space_group": "Pbam", "spin": "none, so any magnetic order is left out", "terminating_element": null, "segregated_element": null, "method": "Periodic cells of alternating semiconductor and contact, each with two interfaces and its own orientation of the contact, which takes the strain. The learned potential PET-MAD chose each cell's endings and arrangement. Our DFT code then relaxed all but the semiconductor's middle in r²SCAN (PAW, 480 eV). A barrier joins r²SCAN's Fermi level to the bulk's HSE06 band edges through the electrostatic potential in that middle, with spin–orbit coupling in the valence edge. It and the interface energy are means of the cell's two interfaces. The interface energy is against the bulk semiconductor and the strained contact, whose strain energy is the learned potential's, at the chemical potentials given, which are in the middle of any range that is left free, and against the pure element for any added atoms. That with no reservoir has each cell at the potentials that favour it least, of those that the two crystals allow. A relaxation has settled once its forces are under 0.12 eV/Å and the next step promises under 0.03 eV, or once they are under 0.35 eV/Å and two steps have gained under 0.03 eV.", "check_against_measurements": {"summary": "This method failed its comparison with measurements on such contacts. Against published hole barriers of 38 contacts on bare or terminated diamond, it was 0.62 eV off (root mean square), and 0.31 eV too high on average. The difference between two contacts or terminations was 0.66 eV off, which ties with the 0.67 eV of predicting none. Compounds and interface energies are unchecked. That comparison came before terminated faces were made to keep their order, and a rerun of most of those cases was no better. The calculated gap is 5.30 eV, against a measured 5.47 (as quoted by Baumann and Nemanich, Journal of Applied Physics 83, 2072, 1998). So these values are this method's, and aren't known to be a real contact's.", "properties": {}}, "notes": ["with one cell, the barrier is that of the arrangement found, and another search could give a different one", "every interface is clean and at 0 K; the search lets the outer 3 to 4 Å of each crystal mix, which for a reactive metal can take up most or all of the contact, as that may be only 11 Å thick", "the search is short and can miss the lowest arrangement, and the barriers have no image lowering or band bending", "the k-mesh is shifted to leave out the zone's centre, so states at a band's very edge aren't sampled; a negative barrier means that the Fermi level lies in the band, and its size is rough", "VASP supplied the band edges' small steps from the k-mesh to the true extrema, and the spin–orbit shift"], "electron_barrier_eV": 3.97, "hole_barrier_eV": 1.33, "hse06_band_gap_eV": 5.3, "interface_energy_J_per_m2": 4.51, "interface_energy_with_no_reservoir_J_per_m2": 4.53, "values_are": "means over the cells", "cells_without_a_result": 0, "barrier_standard_error_eV": 0.14, "barrier_standard_error_is": "from the 0.14 eV by which such a contact's cells usually scatter", "chemical_potentials_against_the_elements_eV": {"C": 0.0, "Pd": -0.47, "In": -0.78}, "cells": [{"contact_face": "(110)", "contact_strains_percent": [2.7, 0.7], "area_angstrom2": 54.9, "formula": "C180In16Pd27", "electron_barrier_eV": 3.97, "hole_barrier_eV": 1.33, "interface_energy_J_per_m2": 4.51, "rough_electron_barriers_at_the_semiconductors_upper_and_lower_faces_from_the_field_in_its_middle_eV": [3.92, 4.02], "k_mesh": [6, 2, 1], "largest_force_eV_per_angstrom": 0.327, "relaxation_settled": true, "thickest_mixed_layer_angstrom": 0.0, "contact_atoms": 43, "contact_atoms_over_3.6_angstrom_from_the_semiconductors": 29, "structure_from_the_learned_potential": {"lattice_angstrom": [[0.0, 4.361, 0.0], [-12.589, 0.0, 0.0], [2.541, -1.55, 32.595]], "species": ["Pd", "Pd", "In", "Pd", "Pd", "In", "In", "Pd", "In", "Pd", "Pd", "Pd", "C", "C", "C", "C", "C", "C", "C", "C", "C", "C", "C", "C", "C", "C", "C", "C", "C", "C", "C", "C", "C", "C", "C", "C", "C", "C", "C", "C", "C", "C", "C", "C", "C", "C", "C", "C", "C", "C", "C", "C", "C", "C", "C", "C", "C", "C", "C", "C", "C", "C", "C", "C", "C", "C", "C", "C", "C", "C", "C", "C", "C", "C", "C", "C", "C", "C", "C", "C", "C", "C", "C", "C", "C", "C", "C", "C", "C", "C", "C", "C", "C", "C", "C", "C", "C", "C", "C", "C", "C", "C", "C", "C", "C", "C", "C", "C", "C", "C", "C", "C", "C", "C", "C", "C", "C", "C", "C", "C", "C", "C", "C", "C", "C", "C", "C", "C", "C", "C", "C", "C", "C", "C", "C", "C", "C", "C", "C", "C", "C", "C", "C", "C", "C", "C", "C", "C", "C", "C", "C", "C", "C", "C", "C", "C", "C", "C", "C", "C", "C", "C", "C", "C", "C", "C", "C", "C", "C", "C", "C", "C", "C", "C", "C", "C", "C", "C", "C", "C", "C", "C", "C", "C", "C", "C", "C", "C", "C", "C", "C", "C", "Pd", "Pd", "Pd", "In", "In", "In", "Pd", "In", "Pd", "Pd", "Pd", "In", "Pd", "Pd", "In", "Pd", "Pd", "In", "Pd", "Pd", "In", "In", "Pd", "Pd", "In", "Pd", "Pd", "In", "Pd", "Pd", "In"], "cartesian_positions_angstrom": [[-11.721, 3.66, -13.035], [-3.732, 1.588, -12.964], [-0.866, 1.427, -12.483], [-5.813, 3.961, -12.354], [-7.897, 1.837, -11.988], [-3.153, 3.739, -11.565], [-9.926, 3.218, -10.803], [-11.403, 1.002, -10.689], [-5.508, 1.926, -10.584], [-0.41, 3.278, -10.57], [-7.55, 4.2, -10.228], [-2.473, 1.506, -10.166], [-11.337, 0.751, -8.54], [-10.057, 2.922, -8.488], [-0.028, 2.932, -8.494], [-5.047, 2.888, -8.476], [-8.763, 0.697, -8.462], [-6.296, 0.713, -8.45], [-3.739, 0.736, -8.431], [-7.55, 2.942, -8.419], [-1.304, 0.743, -8.412], [-2.52, 2.86, -8.411], [-10.06, 1.46, -8.094], [-3.781, 3.615, -8.076], [-11.332, 3.648, -8.068], [-0.012, 1.468, -8.063], [-1.276, 3.633, -8.019], [-7.542, 1.46, -8.015], [-5.02, 1.448, -8.004], [-6.28, 3.627, -7.97], [-8.811, 3.631, -7.958], [-2.523, 1.447, -7.868], [-10.062, 1.446, -6.446], [-11.335, 3.642, -6.452], [0.0, 1.463, -6.437], [-7.554, 1.462, -6.413], [-3.778, 3.629, -6.41], [-1.263, 3.635, -6.407], [-8.814, 3.635, -6.402], [-5.035, 1.444, -6.404], [-6.291, 3.631, -6.4], [-2.52, 1.449, -6.352], [-11.324, 2.184, -5.947], [-10.076, 0.001, -5.927], [-12.588, 0.007, -5.931], [-8.816, 2.18, -5.916], [-7.553, 4.364, -5.906], [-6.295, 2.176, -5.903], [-1.255, 2.182, -5.9], [-5.033, 4.354, -5.904], [-3.781, 2.18, -5.894], [-2.521, 4.352, -5.894], [-11.326, 2.182, -4.379], [-7.554, 0.002, -4.363], [-10.074, 0.001, -4.373], [-6.296, 2.176, -4.359], [-12.587, 0.001, -4.372], [-8.814, 2.178, -4.367], [-5.033, -0.004, -4.359], [-1.253, 2.181, -4.358], [-3.783, 2.182, -4.355], [-2.52, 4.356, -4.356], [-3.779, 0.726, -3.846], [-5.038, 2.906, -3.845], [-1.257, 0.725, -3.852], [-2.519, 2.907, -3.848], [-11.329, 0.727, -3.86], [0.003, 2.907, -3.856], [-8.814, 0.727, -3.854], [-10.071, 2.907, -3.859], [-6.293, 0.723, -3.85], [-7.554, 2.907, -3.854], [-3.777, 0.727, -2.313], [-5.036, 2.907, -2.313], [-1.259, 0.727, -2.313], [-2.518, 2.907, -2.313], [-11.33, 0.727, -2.313], [0.0, 2.907, -2.313], [-8.812, 0.727, -2.313], [-10.071, 2.907, -2.313], [-6.294, 0.727, -2.313], [-7.553, 2.907, -2.313], [-2.518, 1.454, -1.799], [-3.777, 3.634, -1.799], [0.0, 1.454, -1.799], [-1.259, 3.634, -1.799], [-10.071, 1.454, -1.799], [-11.33, 3.634, -1.799], [-7.553, 1.454, -1.799], [-8.812, 3.634, -1.799], [-5.036, 1.454, -1.799], [-6.294, 3.634, -1.799], [-2.518, 1.454, -0.257], [-3.777, 3.634, -0.257], [0.0, 1.454, -0.257], [-1.259, 3.634, -0.257], [-10.071, 1.454, -0.257], [-11.33, 3.634, -0.257], [-7.553, 1.454, -0.257], [-8.812, 3.634, -0.257], [-5.036, 1.454, -0.257], [-6.294, 3.634, -0.257], [-1.259, 2.18, 0.257], [-2.518, 4.361, 0.257], [-11.33, 2.18, 0.257], [0.0, 4.361, 0.257], [-8.812, 2.18, 0.257], [-10.071, 4.361, 0.257], [-6.294, 2.18, 0.257], [-7.553, 4.361, 0.257], [-3.777, 2.18, 0.257], [-5.036, 4.361, 0.257], [-1.259, 2.18, 1.799], [-2.518, 4.361, 1.799], [-11.33, 2.18, 1.799], [0.0, 4.361, 1.799], [-8.812, 2.18, 1.799], [-10.071, 4.361, 1.799], [-6.294, 2.18, 1.799], [-7.553, 4.361, 1.799], [-3.777, 2.18, 1.799], [-5.036, 4.361, 1.799], [0.0, 2.907, 2.313], [-1.259, 0.727, 2.313], [-10.071, 2.907, 2.313], [-11.33, 0.727, 2.313], [-7.553, 2.907, 2.313], [-8.812, 0.727, 2.313], [-5.036, 2.907, 2.313], [-6.294, 0.727, 2.313], [-2.518, 2.907, 2.313], [-3.777, 0.727, 2.313], [-0.001, 2.907, 3.849], [-1.258, 0.727, 3.847], [-10.069, 2.906, 3.858], [-11.33, 0.726, 3.855], [-7.553, 2.905, 3.86], [-8.813, 0.724, 3.86], [-5.04, 2.908, 3.85], [-6.297, 0.726, 3.855], [-2.514, 2.908, 3.848], [-3.777, 0.73, 3.845], [-3.775, 3.641, 4.351], [-5.041, 1.454, 4.358], [-2.512, 1.45, 4.354], [-0.001, 1.459, 4.357], [-11.325, 3.631, 4.364], [-1.259, 3.634, 4.358], [-10.072, 1.45, 4.372], [-6.299, 3.632, 4.37], [-7.556, 1.45, 4.376], [-8.811, 3.632, 4.376], [-3.772, 3.639, 5.889], [-5.038, 1.452, 5.894], [-2.511, 1.448, 5.899], [-0.0, 1.46, 5.899], [-11.33, 3.632, 5.914], [-1.261, 3.636, 5.907], [-6.3, 3.628, 5.927], [-10.074, 1.449, 5.93], [-7.555, 1.447, 5.935], [-8.814, 3.631, 5.938], [-3.772, 2.181, 6.355], [-0.001, 0.007, 6.38], [-11.337, 2.18, 6.417], [-5.031, -0.002, 6.4], [-2.515, -0.002, 6.414], [-10.075, 4.356, 6.434], [-1.259, 2.183, 6.413], [-7.558, -0.007, 6.442], [-6.292, 2.174, 6.432], [-8.816, 2.176, 6.435], [-3.769, 2.181, 7.867], [-0.0, 0.01, 7.912], [-5.023, 0.003, 7.981], [-11.336, 2.192, 8.019], [-8.815, 2.163, 8.023], [-6.29, 2.161, 8.052], [-1.262, 2.183, 8.067], [-7.554, 4.345, 8.087], [-2.509, 0.003, 8.084], [-10.069, -0.002, 8.107], [-4.994, 2.896, 8.409], [-3.771, 0.769, 8.42], [-0.005, 2.956, 8.44], [-2.557, 2.886, 8.437], [-11.363, 0.728, 8.449], [-8.806, 0.726, 8.464], [-1.218, 0.71, 8.471], [-6.272, 0.699, 8.485], [-10.078, 2.883, 8.494], [-7.56, 2.878, 8.522], [-3.796, 2.22, 10.152], [-12.558, -0.003, 10.282], [-10.617, 2.308, 10.489], [-5.569, 0.103, 10.592], [-7.946, 2.265, 10.764], [-1.398, 2.181, 11.166], [-3.09, 0.027, 11.827], [-10.244, 0.078, 12.014], [-5.517, 2.287, 12.242], [-7.469, 0.094, 12.609], [-11.96, 2.186, 12.865], [-1.026, 0.019, 13.579], [-9.2, 2.249, 13.499], [-2.968, 2.227, 13.711], [-4.901, 0.087, 13.907], [-6.605, 2.26, 14.708], [-11.089, 0.021, 14.632], [-8.289, 0.052, 15.229], [-0.59, 2.204, 15.354], [-2.714, 0.078, 15.763], [-4.321, 2.278, 16.214], [-10.509, 2.202, 16.066], [-5.934, 0.108, 16.68], [-7.951, 2.21, 17.089], [-0.246, 0.013, 17.047], [-9.952, 0.016, 17.579], [-2.014, 2.25, 17.747], [-3.711, 0.14, 18.468], [-11.844, 2.144, 18.538], [-5.642, 2.343, 18.706], [-7.53, -0.026, 18.978]]}, "structure_relaxed_in_r2scan": {"lattice_angstrom": [[0.0, 4.361, 0.0], [-12.589, 0.0, 0.0], [2.591, -1.547, 32.534]], "species": ["Pd", "Pd", "In", "Pd", "Pd", "In", "In", "Pd", "In", "Pd", "Pd", "Pd", "C", "C", "C", "C", "C", "C", "C", "C", "C", "C", "C", "C", "C", "C", "C", "C", "C", "C", "C", "C", "C", "C", "C", "C", "C", "C", "C", "C", "C", "C", "C", "C", "C", "C", "C", "C", "C", "C", "C", "C", "C", "C", "C", "C", "C", "C", "C", "C", "C", "C", "C", "C", "C", "C", "C", "C", "C", "C", "C", "C", "C", "C", "C", "C", "C", "C", "C", "C", "C", "C", "C", "C", "C", "C", "C", "C", "C", "C", "C", "C", "C", "C", "C", "C", "C", "C", "C", "C", "C", "C", "C", "C", "C", "C", "C", "C", "C", "C", "C", "C", "C", "C", "C", "C", "C", "C", "C", "C", "C", "C", "C", "C", "C", "C", "C", "C", "C", "C", "C", "C", "C", "C", "C", "C", "C", "C", "C", "C", "C", "C", "C", "C", "C", "C", "C", "C", "C", "C", "C", "C", "C", "C", "C", "C", "C", "C", "C", "C", "C", "C", "C", "C", "C", "C", "C", "C", "C", "C", "C", "C", "C", "C", "C", "C", "C", "C", "C", "C", "C", "C", "C", "C", "C", "C", "C", "C", "C", "C", "C", "C", "Pd", "Pd", "Pd", "In", "In", "In", "Pd", "In", "Pd", "Pd", "Pd", "In", "Pd", "Pd", "In", "Pd", "Pd", "In", "Pd", "Pd", "In", "In", "Pd", "Pd", "In", "Pd", "Pd", "In", "Pd", "Pd", "In"], "cartesian_positions_angstrom": [[-11.78, 3.641, -12.897], [-3.813, 1.595, -13.002], [-0.957, 1.494, -12.458], [-5.847, 3.98, -12.33], [-7.95, 1.861, -11.972], [-3.254, 3.736, -11.554], [-9.971, 3.346, -10.754], [-11.483, 1.161, -10.704], [-5.561, 1.905, -10.548], [-0.634, 3.491, -10.483], [-7.572, 4.158, -10.266], [-2.503, 1.488, -10.205], [-11.348, 0.741, -8.539], [-10.071, 2.919, -8.485], [-0.025, 2.919, -8.473], [-5.043, 2.883, -8.478], [-8.774, 0.705, -8.474], [-6.287, 0.72, -8.458], [-3.743, 0.724, -8.427], [-7.554, 2.943, -8.433], [-1.296, 0.722, -8.429], [-2.517, 2.855, -8.412], [-10.064, 1.454, -8.085], [-3.776, 3.614, -8.067], [-11.339, 3.639, -8.066], [-0.015, 1.456, -8.052], [-1.275, 3.626, -7.991], [-7.541, 1.46, -8.033], [-5.019, 1.44, -8.0], [-6.282, 3.632, -7.989], [-8.819, 3.635, -7.966], [-2.521, 1.436, -7.873], [-10.063, 1.445, -6.455], [-11.338, 3.637, -6.443], [-0.002, 1.456, -6.438], [-7.55, 1.464, -6.424], [-3.767, 3.629, -6.417], [-1.261, 3.631, -6.403], [-8.813, 3.633, -6.409], [-5.026, 1.443, -6.411], [-6.289, 3.631, -6.411], [-2.511, 1.448, -6.359], [-11.328, 2.182, -5.946], [-10.07, -0.005, -5.928], [-12.594, 0.004, -5.928], [-8.812, 2.179, -5.928], [-7.548, 4.366, -5.923], [-6.293, 2.178, -5.92], [-1.249, 2.179, -5.9], [-5.032, 4.349, -5.914], [-3.772, 2.179, -5.897], [-2.515, 4.355, -5.895], [-11.332, 2.179, -4.379], [-7.551, 0.003, -4.374], [-10.078, 0.002, -4.374], [-6.29, 2.18, -4.372], [-12.588, 0.002, -4.372], [-8.814, 2.178, -4.377], [-5.031, -0.002, -4.362], [-1.249, 2.18, -4.362], [-3.78, 2.18, -4.357], [-2.518, 4.355, -4.356], [-3.776, 0.724, -3.849], [-5.035, 2.908, -3.848], [-1.258, 0.727, -3.854], [-2.515, 2.906, -3.85], [-11.332, 0.729, -3.86], [0.002, 2.909, -3.856], [-8.813, 0.728, -3.86], [-10.073, 2.905, -3.864], [-6.294, 0.727, -3.856], [-7.553, 2.906, -3.861], [-3.777, 0.727, -2.313], [-5.036, 2.907, -2.313], [-1.259, 0.727, -2.313], [-2.518, 2.907, -2.313], [-11.33, 0.727, -2.313], [0.0, 2.907, -2.313], [-8.812, 0.727, -2.313], [-10.071, 2.907, -2.313], [-6.294, 0.727, -2.313], [-7.553, 2.907, -2.313], [-2.518, 1.454, -1.799], [-3.777, 3.634, -1.799], [0.0, 1.454, -1.799], [-1.259, 3.634, -1.799], [-10.071, 1.454, -1.799], [-11.33, 3.634, -1.799], [-7.553, 1.454, -1.799], [-8.812, 3.634, -1.799], [-5.036, 1.454, -1.799], [-6.294, 3.634, -1.799], [-2.518, 1.454, -0.257], [-3.777, 3.634, -0.257], [0.0, 1.454, -0.257], [-1.259, 3.634, -0.257], [-10.071, 1.454, -0.257], [-11.33, 3.634, -0.257], [-7.553, 1.454, -0.257], [-8.812, 3.634, -0.257], [-5.036, 1.454, -0.257], [-6.294, 3.634, -0.257], [-1.259, 2.18, 0.257], [-2.518, 4.361, 0.257], [-11.33, 2.18, 0.257], [0.0, 4.361, 0.257], [-8.812, 2.18, 0.257], [-10.071, 4.361, 0.257], [-6.294, 2.18, 0.257], [-7.553, 4.361, 0.257], [-3.777, 2.18, 0.257], [-5.036, 4.361, 0.257], [-1.259, 2.18, 1.799], [-2.518, 4.361, 1.799], [-11.33, 2.18, 1.799], [0.0, 4.361, 1.799], [-8.812, 2.18, 1.799], [-10.071, 4.361, 1.799], [-6.294, 2.18, 1.799], [-7.553, 4.361, 1.799], [-3.777, 2.18, 1.799], [-5.036, 4.361, 1.799], [0.0, 2.907, 2.313], [-1.259, 0.727, 2.313], [-10.071, 2.907, 2.313], [-11.33, 0.727, 2.313], [-7.553, 2.907, 2.313], [-8.812, 0.727, 2.313], [-5.036, 2.907, 2.313], [-6.294, 0.727, 2.313], [-2.518, 2.907, 2.313], [-3.777, 0.727, 2.313], [-0.004, 2.91, 3.854], [-1.258, 0.72, 3.851], [-10.07, 2.906, 3.858], [-11.329, 0.726, 3.857], [-7.553, 2.904, 3.862], [-8.813, 0.728, 3.86], [-5.037, 2.908, 3.856], [-6.296, 0.724, 3.859], [-2.513, 2.904, 3.854], [-3.775, 0.727, 3.85], [-3.77, 3.639, 4.363], [-5.038, 1.452, 4.365], [-2.51, 1.446, 4.362], [-0.005, 1.458, 4.36], [-11.327, 3.632, 4.364], [-1.263, 3.632, 4.365], [-10.07, 1.45, 4.377], [-6.298, 3.631, 4.379], [-7.554, 1.448, 4.38], [-8.812, 3.634, 4.378], [-3.768, 3.639, 5.905], [-5.035, 1.45, 5.906], [-2.512, 1.451, 5.912], [-0.002, 1.455, 5.905], [-11.329, 3.627, 5.912], [-1.259, 3.632, 5.912], [-6.286, 3.631, 5.937], [-10.075, 1.453, 5.933], [-7.552, 1.446, 5.94], [-8.811, 3.628, 5.941], [-3.772, 2.184, 6.368], [0.002, 0.0, 6.379], [-11.341, 2.175, 6.414], [-5.022, -0.002, 6.413], [-2.51, 0.001, 6.432], [-10.072, 4.356, 6.435], [-1.256, 2.182, 6.427], [-7.548, -0.01, 6.437], [-6.29, 2.175, 6.436], [-8.815, 2.173, 6.433], [-3.764, 2.181, 7.876], [0.0, 0.004, 7.909], [-5.017, -0.004, 7.988], [-11.345, 2.18, 8.007], [-8.814, 2.158, 8.025], [-6.29, 2.161, 8.056], [-1.262, 2.179, 8.071], [-7.553, 4.339, 8.084], [-2.507, 0.002, 8.084], [-10.07, -0.016, 8.1], [-4.996, 2.891, 8.411], [-3.768, 0.768, 8.422], [-0.005, 2.947, 8.435], [-2.549, 2.889, 8.462], [-11.356, 0.725, 8.449], [-8.81, 0.71, 8.418], [-1.218, 0.712, 8.482], [-6.275, 0.694, 8.487], [-10.086, 2.866, 8.502], [-7.557, 2.872, 8.53], [-3.847, 2.236, 10.201], [-12.581, -0.004, 10.29], [-10.674, 2.295, 10.479], [-5.612, 0.17, 10.59], [-7.991, 2.401, 10.779], [-1.414, 2.182, 11.093], [-3.106, 0.033, 11.842], [-10.271, 0.088, 11.978], [-5.587, 2.373, 12.246], [-7.549, 0.218, 12.59], [-12.0, 2.179, 12.862], [-1.064, 0.026, 13.576], [-9.239, 2.316, 13.55], [-2.986, 2.235, 13.726], [-4.941, 0.133, 13.878], [-6.639, 2.29, 14.728], [-11.099, 0.042, 14.604], [-8.311, 0.082, 15.225], [-0.62, 2.214, 15.346], [-2.746, 0.088, 15.756], [-4.34, 2.292, 16.173], [-10.535, 2.224, 16.055], [-5.957, 0.118, 16.65], [-8.001, 2.224, 17.124], [-0.261, 0.039, 17.004], [-9.953, 0.034, 17.582], [-2.059, 2.274, 17.703], [-3.753, 0.162, 18.436], [-11.862, 2.186, 18.503], [-5.643, 2.35, 18.645], [-7.53, -0.009, 18.969]]}}], "run_times": ["structure search with the learned potential PET-MAD (223 atoms): 1,824 s on 16 vCPUs (AMD EPYC).", "r²SCAN relaxation in our DFT code (223 atoms): 757 s on 16 vCPUs (Intel Xeon).", "r²SCAN single point in our DFT code (223 atoms): 749 s on 16 vCPUs (Intel Xeon)."]}